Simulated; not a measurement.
{"formula": "BaAl2Ge2", "space_group": "I4/mmm", "property": "surface energy and work function", "of": {"face": "(1 0 3)", "termination": "Al, with Ge at 0.51 Å beneath it as cut"}, "method": {"name": "r²SCAN on a slab", "program": "dft", "known_error": "In our r²SCAN tests, work functions were 0.2 eV too low on average and up to 0.7 (37 faces of 16 crystals), and five elements' mean surface energies within 21% of measurement; compounds' are untested."}, "notes": ["The surface stress is rough: in our test on one face of a metal, it went from 0.8 to 1.9 N/m with the mesh and the thickness.", "The cut breaks 10.4 Ba–Ge (3.50 Å), 5.2 Al–Al (2.93 Å), 5.2 Al–Ge (2.58 Å) and 2.6 Ba–Ba (4.15 Å) bonds per nm², for the two new faces together.", "The slab is bare and stoichiometric. A learned potential (PET-OMat) chose its cut and starting positions, from which r²SCAN relaxed it. A reconstruction may have been missed, and no other thickness was tried.", "The remaining notes are on the crystal's structure and ground state.", "A real form can lie above another if it is made at high pressure or temperature. DFT can also misrank two forms, as r²SCAN puts rutile above anatase, and hcp Co above bcc."], "values": {"surface_energy_J_per_m2": 0.56, "work_function_eV": 3.62, "tensile_surface_stress_averaged_over_directions_N_per_m": 0.9, "outer_atoms_move_out_from_slab_middle_A": {"Al": -0.14}}, "structure": {"cell": {"a": 4.146, "c": 13.839}, "sites": [["Ba", "2a", 0, 0, 0], ["Al", "4d", 0, 0.5, 0.25], ["Ge", "4e", 0, 0, 0.3615]], "relaxed_in": "r²SCAN", "starting_structure": "a measured one from the Crystallography Open Database", "slab": {"atoms": 25, "thickness_A": 15.4, "surface_cell": {"a": 4.15, "b": 9.53, "gamma": 102.6}}}, "ground_state": {"method": "r²SCAN", "program": "dft", "energy_above_hull_meV_per_atom": 11, "magnetic_order": "none"}, "notes_on_the_results": {"notes": ["The remaining notes are on the crystal's structure and ground state.", "The crystal lies 11 meV per atom above another structure of this formula, a measured one (COD 1532737) in space group Pnma."]}, "run_times": {"this_property": ["The learned potential PET-OMat, first guess at the structure, which DFT may not use (5 atoms): 9 s on 4 vCPUs (AMD EPYC).", "The learned potential PET-OMat, screening and relaxations of candidate slabs, 3 runs (at most 112 atoms): from 31 s (1 face) to 3.0 min (12 faces) on 16 vCPUs (AMD EPYC), summing to 4.3 min.", "r²SCAN relaxation in a fixed cell, 4 runs (cell with vacuum): from 17 s (20 atoms, 49 k-points, 4 steps) to 63 s (40 atoms, 25 k-points, 6 steps) on 16 vCPUs (AMD EPYC), summing to 2.3 min.", "r²SCAN single point, 6 runs: from 16 s (10 atoms, 10×10×10 k-mesh) to 73 s (40 atoms, 56 k-points, cell with vacuum) on 16 vCPUs (AMD EPYC), summing to 3.9 min.", "r²SCAN single point, 2 runs (5 atoms): 76 s (1,848 k-points) and 78 s (1,904 k-points) on 4 vCPUs (AMD EPYC).", "Together these used 3.0 vCPU-hours.", "These runs were for 4 cuts of its faces together."]}}